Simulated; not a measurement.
{"formula": "NiAuAl2", "space_group": "P4/mmm", "property": "plasma frequency and Fermi velocity", "method": {"name": "r²SCAN", "program": "The DFT code and BoltzTraP2 26.3.1", "known_error": "In our tests on 28 metals, its plasma frequencies missed the measured ones by 13% in the median and were mostly too high, most of all in the magnets Fe and FeSn, at 1.7 and 2.6 times the measured."}, "notes": ["BoltzTraP2 interpolated the bands from 324 irreducible k-points. The sums over the Fermi surface are at 300 K, without spin–orbit coupling. The plasma frequency is Drude's, unscreened. All electrons are taken to have one mean free path λ, which isn't calculated. Correlations that make electrons heavier are left out."], "structure": {"cell": {"a": 2.964, "c": 6.3}, "sites": [["Ni", "1a", 0, 0, 0], ["Au", "1b", 0, 0, 0.5], ["Al", "2h", 0.5, 0.5, 0.2171]], "relaxed_in": "r²SCAN", "starting_structure": "a calculated one from the Alexandria database"}, "values": {"plasma_frequency_eV": 7.12, "rms_fermi_velocity_1e5_m_per_s": 10.9, "resistivity_times_mean_free_path_1e-16_ohm_m2": 11.0, "lowest_plasma_frequency_eV": 6.92, "highest_plasma_frequency_eV": 7.21, "resistivity_times_mean_free_path_along_best_axis_1e-16_ohm_m2": 10.5, "resistivity_times_mean_free_path_along_worst_axis_1e-16_ohm_m2": 12.0}, "ground_state": {"method": "r²SCAN", "program": "dft", "energy_above_hull_meV_per_atom": 78, "magnetic_order": "none"}, "notes_on_the_results": {"notes": ["The plasma frequency is 7.21 eV in the ab plane and 6.92 along c, with a root mean square of 7.12. On their own k-mesh, these sums have 0.23 states per eV and atom at the Fermi level.", "The resistivity times λ is 10.5 × 10⁻¹⁶ Ω m² in the ab plane and 12.0 along c, with a harmonic mean of 11.0."]}, "run_times": {"this_property": ["r²SCAN single point with band energies, 3 runs (4 atoms, 784 k-points): from 7 s (bands at 324 k-points) to 9 s (bands at 320 k-points) on 4 vCPUs, summing to 25 s.", "BoltzTraP2, band interpolation and Boltzmann transport, 2 runs (4 atoms, 3 bands): 8 s (126 irreducible k-points) and 9 s (324 irreducible k-points) on 4 vCPUs.", "Together these used 2.8 vCPU-minutes."]}}